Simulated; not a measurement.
{"formula": "GdAl2", "space_group": "Fd-3m", "property": "relaxed structure and ground state", "method": {"name": "HSEsol", "program": "dft", "in_general": "The crystal is relaxed with density functional theory in a plane-wave PAW code, using HSEsol, a hybrid of PBEsol with a quarter of exact exchange at short range, with spin. DFT starts from a learned potential's guess (PET-MAD or PET-OMat) where that lies near the starting structure, and from the starting structure too where the guess goes far. A few collinear magnetic orders are tried wherever a moment survives, and the relaxation keeps the starting symmetry unless such an order lowers it. All this is at 0 K, for perfectly ordered crystals, without zero-point energy, spin–orbit coupling, a Hubbard U or long-range dispersion forces. Here r²SCAN relaxes each crystal first and searches its magnetic orders. HSEsol then relaxes it again on a coarser k-mesh, and its energy is corrected to the usual mesh by the change that r²SCAN shows between the two. In HSE06, where we tested it, that leaves an error of about 2 meV per atom in an insulator, and up to 20 in a metal. Where both functionals give a crystal no moments and a gap of over 0.15 eV, and r²SCAN shows that the coarser mesh displaces its structure, that is corrected in the same way.", "caveats": ["HSEsol keeps HSE06's screening length, which HSE06's authors chose partly by its agreement with 13 solids' measured band gaps."]}, "notes": ["HSEsol began from r²SCAN's result, and ran on a coarser k-mesh. Its energy is corrected to the usual mesh by the change that r²SCAN shows between the two, which in a metal leaves it uncertain by 5 to 20 meV per atom."], "structure": {"origin_choice": 2, "cell": {"a": 7.849}, "sites": [["Gd", "8a", 0.125, 0.125, 0.125], ["Al", "16d", 0.5, 0.5, 0.5]], "relaxed_in": "HSEsol", "starting_structure": "a calculated one from the Materials Project", "before_relaxation": {"space_group": "Fd-3m", "origin_choice": 2, "cell": {"a": 7.884}, "sites": [["Gd", "8a", 0.125, 0.125, 0.125], ["Al", "16d", 0.5, 0.5, 0.5]]}}, "values": {"volume_Å3_per_atom": 20.15, "density_g_per_cm3": 5.8, "formation_energy_eV_per_atom": -0.586, "band_gap_eV": 0.0, "magnetic_order": "ferromagnetic", "net_spin_moment_μB_per_formula_unit": 7.39, "largest_atomic_spin_moment_μB": 7.25}, "notes_on_the_results": {"notes": ["Relaxed GdAl₂: space group Fd-3m, 6 atoms in the primitive cell, 20.15 Å³ per atom, 5.80 g/cm³", "Neighbours: Gd has 12 Al at 3.25 Å and 4 Gd at 3.40 Å. Al has 6 Al at 2.78 Å and 6 Gd at 3.25 Å [icosahedron].", "Formation energy: −0.586 eV per atom, from ferromagnetic hcp Gd (space group P6_3/mmc) and fcc Al (space group Fm-3m).", "Magnetism: ferromagnetic, with a net moment of 7.39 μB per formula unit (μ₀M = 1.425 T). The moments within atomic spheres, whose radii are about 0.4 of each atom's shortest bond and so grow with it, are Gd 7.25, Al −0.03 μB. r²SCAN searched the magnetic orders from six collinear starts, and its best with opposed spins was then relaxed in HSEsol too. In HSEsol that lies 13.2 meV per Gd above parallel spins, give or take 60 on these k-meshes, which is too little to rank them. In r²SCAN itself, the best order with opposed spins lies 21 meV per Gd above parallel spins.", "r²SCAN had relaxed the crystal to 20.46 Å³ per atom.", "Band gap (HSEsol): none, so it is a metal."]}, "run_times": {"this_calculation": ["r²SCAN single point, 10 runs (spin-polarised): from 8 s (6 atoms, 128 k-points) to 21 s (6 atoms, 1,024 k-points) on 4 vCPUs (AMD EPYC), summing to 2.0 min.", "r²SCAN single point, 7 runs (spin-polarised): from 4 s (12 atoms, 256 k-points, light settings) to 34 s (24 atoms, 256 k-points) on 16 vCPUs, summing to 82 s.", "r²SCAN relaxation (6 atoms, 7×7×7 k-mesh, spin-polarised, 4 steps): 17 s on 4 vCPUs (AMD EPYC).", "r²SCAN relaxation, 2 runs (spin-polarised): 8 s (12 atoms, 196 k-points, 5 steps) and 18 s (24 atoms, 90 k-points, 4 steps) on 16 vCPUs (AMD EPYC).", "HSEsol single point, 4 runs (spin-polarised): from 24 s (6 atoms, 128 k-points) to 3.5 min (12 atoms, 64 k-points) on 16 vCPUs, summing to 5.9 min.", "PBEsol+U single point, 4 runs (spin-polarised): from 7 s (6 atoms, 3×3×3 k-mesh) to 9 s (12 atoms, 16 k-points) on 4 vCPUs (AMD EPYC), summing to 32 s.", "PBEsol+U search for the lowest filling of the orbitals, 2 runs (spin-polarised, light settings): 5 s (6 atoms, 3×3×3 k-mesh) and 23 s (12 atoms, 16 k-points) on 4 vCPUs (AMD EPYC).", "HSEsol relaxation, 2 runs (spin-polarised, 4 steps): 58 s (6 atoms, 128 k-points) and 5.6 min (12 atoms, 64 k-points) on 16 vCPUs (AMD EPYC).", "Together these used 4.0 vCPU-hours."]}}